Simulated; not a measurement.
{"formula": "NaZn(SO4)F", "space_group": "C2/c", "property": "infrared spectrum", "method": {"name": "r²SCAN, from the harmonic vibrations at Γ and the Born charges", "program": "dft", "known_error": "In our tests of r²SCAN on 200 measured infrared and Raman lines of 41 crystals, half of the frequencies were within 1.6% and nine in ten within 7%, soft ones worst, but no intensity was compared with a measurement."}, "notes": ["By symmetry, the optical modes are 9Ag + 12Bg, seen in Raman spectra alone; and 11Au + 13Bu, seen in infrared spectra alone.", "Only a few kinds of bond are examined in naming a mode's motion, so it may also stretch others.", "The lines are at their harmonic, transverse frequencies. Stability away from Γ wasn't calculated. Intensities are areas, averaged over directions and for a mole of the formula as it's written. A relative one has the largest as 100, and is null where symmetry forbids the line. Brackets give the direction of the field that is absorbed. Only the main shares of the kinetic energy are given.", "The remaining notes are on the crystal's structure and ground state.", "The gap in r²SCAN is typically 20 to 30% too narrow, by our tests."], "caution": "Some of these results are doubtful; see the notes after them.", "structure": {"cell": {"a": 6.638, "b": 8.617, "c": 7.083, "beta": 114.08}, "sites": [["Na", "4e", 0, 0.3356, 0.25], ["Zn", "4a", 0, 0, 0], ["S", "4e", 0, 0.6799, 0.25], ["O", "8f", 0.1067, 0.2216, 0.6446], ["O", "8f", 0.1654, 0.4218, 0.9054], ["F", "4e", 0, 0.0852, 0.25]], "relaxed_in": "r²SCAN", "starting_structure": "a calculated one from the Materials Project"}, "values": {"infrared_active_lines": 24, "strongest_line_cm-1": 1099, "its_intensity_km_per_mol": 934, "total_intensity_km_per_mol": 3836, "highest_polar_longitudinal_frequency_cm-1": 1193, "lines": [{"frequency_cm-1": 22, "symmetry": "Bu (⊥ b)", "relative_intensity": 6, "raman_active": false, "kinetic_energy": "Na 83%"}, {"frequency_cm-1": 34, "symmetry": "Bg", "relative_intensity": null, "raman_active": true, "kinetic_energy": "Na 80%"}, {"frequency_cm-1": 96, "symmetry": "Au (∥ b)", "relative_intensity": 2, "raman_active": false, "kinetic_energy": "Zn 66%, O 27%"}, {"frequency_cm-1": 100, "symmetry": "Bg", "relative_intensity": null, "raman_active": true, "kinetic_energy": "F 37%, O 31%, Na 17%"}, {"frequency_cm-1": 104, "symmetry": "Bu (⊥ b)", "relative_intensity": 3, "raman_active": false, "kinetic_energy": "Zn 70%, O 17%"}, {"frequency_cm-1": 118, "symmetry": "Ag", "relative_intensity": null, "raman_active": true, "kinetic_energy": "O 62%, S 23%", "motion": "shifts SO₄ groups"}, {"frequency_cm-1": 126, "symmetry": "Bg", "relative_intensity": null, "raman_active": true, "kinetic_energy": "O 83%", "motion": "turns SO₄ groups"}, {"frequency_cm-1": 137, "symmetry": "Bu (⊥ b)", "relative_intensity": 27, "raman_active": false, "kinetic_energy": "F 42%, Zn 37%"}, {"frequency_cm-1": 147, "symmetry": "Bu (⊥ b)", "relative_intensity": 8, "raman_active": false, "kinetic_energy": "Zn 43%, O 35%"}, {"frequency_cm-1": 156, "symmetry": "Au (∥ b)", "relative_intensity": 13, "raman_active": false, "kinetic_energy": "Zn 49%, O 45%"}, {"frequency_cm-1": 160, "symmetry": "Bg", "relative_intensity": null, "raman_active": true, "kinetic_energy": "Na 69%, O 28%"}, {"frequency_cm-1": 164, "symmetry": "Bu (⊥ b)", "relative_intensity": 1, "raman_active": false, "kinetic_energy": "Na 45%, Zn 38%"}, {"frequency_cm-1": 177, "symmetry": "Bu (⊥ b)", "relative_intensity": 0, "raman_active": false, "kinetic_energy": "O 72%", "motion": "turns SO₄ groups"}, {"frequency_cm-1": 186, "symmetry": "Au (∥ b)", "relative_intensity": 0, "raman_active": false, "kinetic_energy": "Zn 60%, O 20%"}, {"frequency_cm-1": 197, "symmetry": "Bg", "relative_intensity": null, "raman_active": true, "kinetic_energy": "F 43%, O 32%, S 16%"}, {"frequency_cm-1": 209, "symmetry": "Bg", "relative_intensity": null, "raman_active": true, "kinetic_energy": "O 51%, S 20%", "motion": "shifts SO₄ groups"}, {"frequency_cm-1": 211, "symmetry": "Bu (⊥ b)", "relative_intensity": 3, "raman_active": false, "kinetic_energy": "F 40%, O 27%"}, {"frequency_cm-1": 225, "symmetry": "Au (∥ b)", "relative_intensity": 8, "raman_active": false, "kinetic_energy": "O 46%, Zn 22%"}, {"frequency_cm-1": 226, "symmetry": "Bg", "relative_intensity": null, "raman_active": true, "kinetic_energy": "O 92%", "motion": "turns SO₄ groups"}, {"frequency_cm-1": 231, "symmetry": "Ag", "relative_intensity": null, "raman_active": true, "kinetic_energy": "O 67%, Na 21%", "motion": "turns SO₄ groups"}, {"frequency_cm-1": 251, "symmetry": "Ag", "relative_intensity": null, "raman_active": true, "kinetic_energy": "Na 41%, O 40%"}, {"frequency_cm-1": 256, "symmetry": "Bu (⊥ b)", "relative_intensity": 1, "raman_active": false, "kinetic_energy": "O 94%", "motion": "turns SO₄ groups"}, {"frequency_cm-1": 300, "symmetry": "Au (∥ b)", "relative_intensity": 6, "raman_active": false, "kinetic_energy": "Na 62%, Zn 31%"}, {"frequency_cm-1": 356, "symmetry": "Ag", "relative_intensity": null, "raman_active": true, "kinetic_energy": "F 68%, Na 25%"}, {"frequency_cm-1": 403, "symmetry": "Au (∥ b)", "relative_intensity": 9, "raman_active": false, "kinetic_energy": "F 53%, Zn 34%", "motion": "stretches Zn–F"}, {"frequency_cm-1": 434, "symmetry": "Ag", "relative_intensity": null, "raman_active": true, "kinetic_energy": "O 98%", "motion": "bends SO₄ groups"}, {"frequency_cm-1": 450, "symmetry": "Au (∥ b)", "relative_intensity": 0, "raman_active": false, "kinetic_energy": "O 98%", "motion": "bends SO₄ groups"}, {"frequency_cm-1": 474, "symmetry": "Ag", "relative_intensity": null, "raman_active": true, "kinetic_energy": "O 96%", "motion": "bends SO₄ groups"}, {"frequency_cm-1": 477, "symmetry": "Bg", "relative_intensity": null, "raman_active": true, "kinetic_energy": "F 94%", "motion": "stretches Zn–F"}, {"frequency_cm-1": 490, "symmetry": "Au (∥ b)", "relative_intensity": 0, "raman_active": false, "kinetic_energy": "O 93%", "motion": "bends SO₄ groups"}, {"frequency_cm-1": 541, "symmetry": "Bu (⊥ b)", "relative_intensity": 20, "raman_active": false, "kinetic_energy": "F 80%, Zn 19%", "motion": "stretches Zn–F"}, {"frequency_cm-1": 589, "symmetry": "Bu (⊥ b)", "relative_intensity": 10, "raman_active": false, "kinetic_energy": "O 74%, S 25%", "motion": "bends SO₄ groups"}, {"frequency_cm-1": 611, "symmetry": "Au (∥ b)", "relative_intensity": 5, "raman_active": false, "kinetic_energy": "O 76%, S 23%", "motion": "bends SO₄ groups"}, {"frequency_cm-1": 613, "symmetry": "Bg", "relative_intensity": null, "raman_active": true, "kinetic_energy": "O 82%, S 17%", "motion": "bends SO₄ groups"}, {"frequency_cm-1": 618, "symmetry": "Ag", "relative_intensity": null, "raman_active": true, "kinetic_energy": "O 78%, S 22%", "motion": "bends SO₄ groups"}, {"frequency_cm-1": 621, "symmetry": "Bu (⊥ b)", "relative_intensity": 4, "raman_active": false, "kinetic_energy": "O 78%, S 20%", "motion": "bends SO₄ groups"}, {"frequency_cm-1": 622, "symmetry": "Bg", "relative_intensity": null, "raman_active": true, "kinetic_energy": "O 76%, S 22%", "motion": "bends SO₄ groups"}, {"frequency_cm-1": 981, "symmetry": "Au (∥ b)", "relative_intensity": 2, "raman_active": false, "kinetic_energy": "O 99%", "motion": "stretches S–O symmetrically"}, {"frequency_cm-1": 985, "symmetry": "Ag", "relative_intensity": null, "raman_active": true, "kinetic_energy": "O 100%", "motion": "stretches S–O symmetrically"}, {"frequency_cm-1": 1071, "symmetry": "Bg", "relative_intensity": null, "raman_active": true, "kinetic_energy": "O 54%, S 46%", "motion": "stretches S–O antisymmetrically"}, {"frequency_cm-1": 1074, "symmetry": "Ag", "relative_intensity": null, "raman_active": true, "kinetic_energy": "O 54%, S 46%", "motion": "stretches S–O antisymmetrically"}, {"frequency_cm-1": 1081, "symmetry": "Bu (⊥ b)", "relative_intensity": 88, "raman_active": false, "kinetic_energy": "O 54%, S 46%", "motion": "stretches S–O antisymmetrically"}, {"frequency_cm-1": 1086, "symmetry": "Bu (⊥ b)", "relative_intensity": 94, "raman_active": false, "kinetic_energy": "O 57%, S 42%", "motion": "stretches S–O antisymmetrically"}, {"frequency_cm-1": 1099, "symmetry": "Au (∥ b)", "relative_intensity": 100, "raman_active": false, "kinetic_energy": "O 54%, S 46%", "motion": "stretches S–O antisymmetrically"}, {"frequency_cm-1": 1144, "symmetry": "Bg", "relative_intensity": null, "raman_active": true, "kinetic_energy": "O 54%, S 44%", "motion": "stretches S–O antisymmetrically"}]}, "ground_state": {"method": "r²SCAN", "program": "dft", "energy_above_hull_meV_per_atom": 0, "magnetic_order": "none"}, "notes_on_the_results": {"notes": ["The second strongest line, at 1086 cm⁻¹, is 94% as strong as the strongest, so a small error could make them change places.", "The Born charges, as means over directions and each element's atoms, are 1.14 for Na, 2.44 for Zn, 3.56 for S, −1.50 for O and −1.12 for F. A line's dipole needn't follow from the mean Born charges, since their principal values run from 1.95 to 2.85 for Zn, from −2.57 to −0.93 for O and from −1.56 to −0.83 for F.", "The polar mode at 22 cm⁻¹ is so soft that a small error in the forces would move it far.", "The lowest vibration at Γ, at 22 cm⁻¹, is too near zero to tell whether the crystal would distort."]}, "run_times": {"this_property": ["r²SCAN DFPT Γ-point phonons, permittivity and Born charges with their ground state (16 atoms, 48 k-points, further k-points of its own for the field's response): 19 s on 16 vCPUs (AMD EPYC)."]}}